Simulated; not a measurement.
{"reaction": "Rh(iPr-amd)(cod) → Rh(cod) + iPr-amd", "what": "Loss of iPr-amd from (1,5-cyclooctadiene)(N,N'-diisopropylacetamidinato)rhodium as a radical, in the gas", "ligands": {"iPr-amd": "N,N'-diisopropylacetamidinato", "cod": "1,5-cyclooctadiene"}, "about": "Each species is calculated as one uncharged molecule in vacuum, in its lowest form found, whatever its form in a real solid, liquid or vapour. Molecules are chosen to fill series, and some have never been made.", "series": ["Loss of X from Rh(cod)X as a radical, in the gas"], "method": {"program": "The DFT code, in Gaussian basis sets, with all electrons and scalar relativity (X2C).", "structures": "Shapes, conformers and spins were searched with the learned potential OrbMol-v2. The lowest few of each spin were then relaxed in PBE0-D3(BJ), which also gave the harmonic vibrations. That used x2c-TZVPPall on C and H, and the energies' basis on other atoms.", "energies": "Single points on those structures, each with a search for lower electronic states, in x2c-TZVPPall (quadruple zeta from K on) with added diffuse functions, and with no counterpoise correction. Open shells are unrestricted, and so is a singlet where that lowers it. Each species has the spin that is lowest in ωB97M-V, which is the main method. ωB97M(2) is a double hybrid. Its second-order term can fail badly for a partly filled d shell, above all in the first row.", "thermal_terms": "An ideal gas at 1 bar, of rigid rotors with PBE0-D3(BJ)'s unscaled harmonic vibrations. The entropy of modes under about 100 cm⁻¹ is damped by Grimme's formula. Only one conformer counts, so entropies and free energies of floppy molecules are rough. All the methods share these terms, and the spin–orbit shift.", "charges_and_bond_orders": "Intrinsic charges and spin populations come from the DFT code's own form of intrinsic atomic orbitals, and bond orders are Wiberg–Mayer indices in similar orbitals.", "spin_orbit_coupling": "Its shift is that of self-consistent two-component PBE0, in a triple-zeta basis with spin–orbit core potentials on heavy atoms. A light degenerate radical has its first-order lowering instead, and a free F, Cl or Br atom has its hydride's shift plus that lowering (an atom's from the DFT code's built-in PBE atom)."}, "check_against_measurements": "This reaction counts as unchecked, as the check had too few cases like it. On 30 measured transition metals' bond enthalpies (nearly all to F, Cl or methyl, and none of them to Zr or Hf), ωB97M-V is off by a mean of 18 kJ/mol (4.8%), and passes the marks that were set beforehand.", "check_of_the_search": "Of 139 random reactions that were searched again, with 2.5 times the effort and other random starts, 0 of 263 species and 2 of 32 saddles came out over 4 kJ/mol lower. The largest fall in a barrier was 41 kJ/mol (13%). The reaction enthalpies moved by a mean of 0.1 kJ/mol (0.04%). That leaves out 1 whose repeat hadn't ended.", "products_less_reactants": {"enthalpy_at_298_K_kJ_per_mol": {"ωB97M-V": 376.5, "PBE0-D3(BJ)": 366.6, "r²SCAN-D4": 370.5, "ωB97M(2)": 410.8}, "agreement": "The 4 values agree on its sign. They span 44 kJ/mol, or 12% of ωB97M-V's.", "its_parts_kJ_per_mol": {"ωB97M-V electronic energy": 391.4, "spin–orbit shift": -0.2, "PBE0-D3(BJ) zero-point energy": -15.8, "heating to 298 K": 1.0}, "PBE0-D3(BJ)_entropy_at_298_K_J_per_mol_K": 223, "ωB97M-V_Gibbs_energy_at_1_bar_kJ_per_mol": {"298 K": 310, "500 K": 263, "700 K": 215}, "D3(BJ)_dispersion's_part_of_PBE0's_value_kJ_per_mol": 36.0}, "the_broken_bond_in_PBE0-D3(BJ)": {"ligand": "iPr-amd", "binds": "by 2 of its 2 possible donor atoms", "distances_Å": {"Rh–N": [2.082, 2.094]}, "sum_of_those_bonds'_orders": 0.82, "ligand's_intrinsic_charge_e": -0.38, "ligand's_Bader_charge_e": -0.47, "electronic_energy_to_part_the_unrelaxed_fragments_kJ_per_mol": 421, "their_relaxation_afterwards_kJ_per_mol": {"the rest": -8, "the ligand": -31}}, "ceilings_on_the_rate": {"method": "A rough ceiling, as no path was searched: the equilibrium constant, times the rate at which the two products would rejoin if every collision of hard spheres 5 Å across did so, and at most kT/h. A barrier to rejoining, a change of spin or the need to line up makes the real rate lower, perhaps by powers of ten. It's the forward rate alone, in the high-pressure limit, so a small molecule at a reactor's pressure can be far slower, and a surface far faster. The rates aren't checked against measurements, and an error of 10 kJ/mol changes one 8-fold at 300 °C. The methods share their entropies, whose error can be tenfold too, and isn't in the spread.", "200 °C": {"log10_of_the_rate_per_s": {"ωB97M-V": -20.1, "PBE0-D3(BJ)": -19.0, "r²SCAN-D4": -19.4, "ωB97M(2)": -23.9}, "spread_across_methods_in_powers_of_ten": 4.9, "in_ωB97M-V": {"set_by": "the products' parting", "ΔH_kJ_per_mol": 375, "log10_of_the_prefactor_of_exp(−ΔH/RT)_per_s": 21.4}}, "300 °C": {"log10_of_the_rate_per_s": {"ωB97M-V": -12.8, "PBE0-D3(BJ)": -11.9, "r²SCAN-D4": -12.2, "ωB97M(2)": -15.9}, "spread_across_methods_in_powers_of_ten": 4.0, "in_ωB97M-V": {"set_by": "the products' parting", "ΔH_kJ_per_mol": 374, "log10_of_the_prefactor_of_exp(−ΔH/RT)_per_s": 21.4}}, "400 °C": {"log10_of_the_rate_per_s": {"ωB97M-V": -7.6, "PBE0-D3(BJ)": -6.9, "r²SCAN-D4": -7.2, "ωB97M(2)": -10.3}, "spread_across_methods_in_powers_of_ten": 3.4, "in_ωB97M-V": {"set_by": "the products' parting", "ΔH_kJ_per_mol": 373, "log10_of_the_prefactor_of_exp(−ΔH/RT)_per_s": 21.3}}}, "species": [{"species": "Rh(iPr-amd)(cod)", "name": "(1,5-cyclooctadiene)(N,N'-diisopropylacetamidinato)rhodium", "formula": "C16H29N2Rh", "spin": "singlet", "spins_tried": ["singlet", "triplet"], "starts_relaxed": {"by the learned potential": 66, "by DFT, until clearly higher": 2}, "in_PBE0-D3(BJ)": {"bonds_to_the_centre": [{"ligand": "iPr-amd", "count": 1, "binds": "by 2 of its 2 possible donor atoms", "distances_Å": {"Rh–N": [2.082, 2.094]}, "sum_of_those_bonds'_orders": 0.82, "ligand's_intrinsic_charge_e": -0.38}, {"ligand": "cod", "count": 1, "binds": "by 4 of its 4 possible donor atoms", "distances_Å": {"Rh–C": [2.096, 2.102, 2.115, 2.124]}, "sum_of_those_bonds'_orders": 1.99, "ligand's_intrinsic_charge_e": -0.22}], "angles_degrees": {"N–Rh–N": [63], "N–Rh–cod": [148]}, "centre's_charge_e": {"intrinsic": 0.59, "Bader": 0.62}, "dipole_moment_D": 1.29, "highest_filled_level_eV": -5.32, "orbital_gap_eV": 4.81, "zero_point_energy_kJ_per_mol": 1123.2, "entropy_at_298_K_J_per_mol_K": 625, "strongest_harmonic_infrared_bands_[cm⁻¹,km/mol]": [[1563, 393], [3002, 94], [3015, 102], [3067, 112], [3128, 154]], "atoms_Å": "Rh 0.000 0.000 0.000; C 3.466 -1.686 -0.522; C 3.043 -1.064 0.804; C 3.669 0.308 0.981; N 1.606 -0.980 0.920; C 0.844 -2.031 1.194; C 1.352 -3.361 1.664; N -0.441 -1.769 1.006; C -1.470 -2.773 1.114; C -2.791 -2.127 1.495; C -1.618 -3.588 -0.168; H 4.554 -1.724 -0.613; H 3.079 -2.702 -0.622; H 3.070 -1.097 -1.353; H 3.431 -1.695 1.614; H 3.409 0.964 0.149; H 3.324 0.772 1.906; H 4.757 0.230 1.016; H 1.227 -4.116 0.887; H 0.784 -3.693 2.534; H 2.403 -3.321 1.934; H -1.204 -3.469 1.921; H -3.148 -1.479 0.693; H -3.555 -2.885 1.678; H -2.676 -1.522 2.395; H -0.682 -4.083 -0.435; H -1.896 -2.938 -1.000; H -2.389 -4.353 -0.060; C -1.150 0.632 -2.674; C 0.015 1.622 -2.580; C 0.883 1.346 -1.372; C 0.717 1.971 -0.133; C -0.363 2.961 0.206; C -1.744 2.500 -0.266; C -1.863 0.995 -0.225; C -1.618 0.166 -1.322; H -1.980 1.062 -3.249; H -0.822 -0.251 -3.228; H 0.622 1.554 -3.485; H -0.352 2.649 -2.544; H 1.869 0.945 -1.593; H 1.581 2.017 0.523; H -0.377 3.071 1.293; H -0.124 3.953 -0.199; H -1.947 2.860 -1.276; H -2.513 2.942 0.370; H -2.496 0.602 0.565; H -2.109 -0.804 -1.329"}}, {"species": "Rh(cod)", "name": "(1,5-cyclooctadiene)rhodium", "formula": "C8H12Rh", "spin": "doublet", "⟨S²⟩_in_ωB97M-V": 0.755, "spins_tried": ["doublet", "quartet"], "starts_relaxed": {"by the learned potential": 46, "by DFT, until clearly higher": 3}, "in_PBE0-D3(BJ)": {"bonds_to_the_centre": [{"ligand": "cod", "count": 1, "binds": "by 4 of its 4 possible donor atoms", "distances_Å": {"Rh–C": [2.103, 2.104, 2.114, 2.114]}, "sum_of_those_bonds'_orders": 2.13, "ligand's_intrinsic_charge_e": -0.33}], "centre's_charge_e": {"intrinsic": 0.33, "Bader": 0.21}, "centre's_intrinsic_spin_population": 0.81, "dipole_moment_D": 0.4, "highest_filled_level_eV": -4.47, "orbital_gap_eV": 3.42, "zero_point_energy_kJ_per_mol": 474.7, "entropy_at_298_K_J_per_mol_K": 380, "strongest_harmonic_infrared_bands_[cm⁻¹,km/mol]": [[3010, 93], [3062, 80], [3096, 35], [3113, 35], [3131, 55]], "atoms_Å": "Rh 0.000 0.000 0.000; C 2.752 0.582 0.831; C 1.909 1.163 1.984; C 0.442 0.798 1.907; C -0.519 1.597 1.267; C -0.225 2.876 0.525; C 0.980 2.790 -0.433; C 1.177 1.416 -1.039; C 2.004 0.435 -0.469; H 3.103 -0.412 1.118; H 3.654 1.194 0.697; H 2.321 0.809 2.931; H 2.005 2.251 2.006; H 0.081 0.111 2.671; H -1.553 1.482 1.590; H -0.075 3.708 1.225; H -1.118 3.128 -0.052; H 1.893 3.085 0.087; H 0.843 3.522 -1.232; H 0.975 1.332 -2.105; H 2.393 -0.333 -1.137"}}, {"species": "iPr-amd", "name": "the neutral radical of the N,N'-diisopropylacetamidinato ligand", "formula": "C8H17N2", "smiles": "CC([N]C(C)C)=NC(C)C", "spin": "doublet", "⟨S²⟩_in_ωB97M-V": 0.785}], "run_times": ["search over shapes, conformers and spins, with the learned potential OrbMol-v2, 3 runs (21 to 48 atoms): 97 to 1,209 s each on 4 vCPUs (AMD EPYC).", "PBE0-D3(BJ) relaxations and vibrations, in the DFT code (48 atoms): 807 s on 32 vCPUs (AMD EPYC).", "single points in four functionals, with PBE0's charges and bond orders, in the DFT code (48 atoms): 628 s on 32 vCPUs (AMD EPYC).", "PBE0-D3(BJ) relaxations and vibrations, in the DFT code, 2 runs (21 to 27 atoms): 157 to 564 s each on 8 vCPUs (AMD EPYC).", "single points in four functionals, with PBE0's charges and bond orders, in the DFT code, 2 runs (21 to 27 atoms): 99 to 343 s each on 8 vCPUs (AMD EPYC).", "PBE0 single points without and with spin–orbit coupling, in the DFT code (48 atoms): 74 s on 16 vCPUs (AMD EPYC).", "PBE0 single points without and with spin–orbit coupling, in the DFT code, 2 runs (21 to 27 atoms): 114 to 185 s each on 8 vCPUs (AMD EPYC).", "PBE0-D3(BJ) single points of the two unrelaxed fragments, in the DFT code (21 atoms): 20 s on 16 vCPUs (AMD EPYC)."]}